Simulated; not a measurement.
{"material": "amorphous Al₀.₆Zr₀.₄O₁.₄₆N₀.₁₆ on GaN", "family": "amorphous insulators on GaN and silicon carbide", "design": {"channel": "GaN", "host": "Al", "guest": "Zr", "share": 0.4, "nitrogen": 0.1}, "what": "one cell of amorphous Al₀.₆Zr₀.₄O₁.₄₆N₀.₁₆", "formula": "Al27Zr18N7O66", "method": "Quenched from the melt with the learned potential PET-MAD, which also gave the vibrations, and relaxed with its cell in r²SCAN (our DFT code). The gap with vibrations is from one snapshot, so its difference from the gap at rest is noisy. A gap is at Γ. It passes over one filled level for every 20 anions, and up to as many empty ones that are spread over fewer than ten atoms. The optical permittivity is from r²SCAN in VASP.", "check_against_measurements": {"summary": "Barriers for holes were compared with 18 photoemission values from three groups, mostly of simple oxides on GaN. A change of insulator within one group's values was 0.63 eV off, against 1.03 eV for predicting no change, but among the metal oxides alone it was hardly better than predicting no change. Barriers for electrons failed the same check (1.6 eV off, no better than no change), and oxynitrides, the interface's own dipole and the other properties are unchecked.", "properties": {"barrier for holes": {"bar": "missed, with an error in a change of 0.63 eV, where 0.5 was allowed and predicting no change gives 1.03", "least_change_taken_as_resolved": "0.65 eV"}}, "failed": {"barrier for electrons": "an error in a change of 1.63 eV, against a bar of 0.50 and 1.60 for predicting no change"}}, "known_limit": "Against 12 measured cases on GaN and SiC, ten of this method's conduction edges were within about 0.8 eV, as often high as low. MgO's was about 3 eV too low, and that of an oxide of Al and Ti 1.5 eV too high. So a change in the barrier for electrons between insulators was no better than predicting none.", "caveats": ["By our own rule, a cell is partly crystallised if its cations' strongest Bragg peak is over half a perfect crystal's. Glassy ones have 0.15 to 0.4 of it, and some lie between.", "The hybrid's gaps of these glasses can miss those of real films by about 2 eV either way. Silica's is 9.9 eV against a measured 8.9 (Afanas'ev and Stesmans, 2000), and MgO's barriers on GaN are 2.3 eV for holes and 0.1 for electrons, against a measured 1.2 and 2.8 (Supardan and colleagues, 2019)."], "quench_ps": 13.8, "partly_crystallised": false, "density_g_cm3": 3.992, "optical_permittivity_zz": 3.68, "gap_ev": {"r2scan": 3.695, "hse06": 4.642, "dielectric_dependent_pbe0": 5.589, "dielectric_dependent_pbe0_with_vibrations": 5.513}, "cations": {"Al": {"anions_around": 4.333, "median_bond_angstrom": 1.803}, "Zr": {"anions_around": 6.333, "median_bond_angstrom": 2.15}}, "largest_force_left_ev_angstrom": 0.075, "structure_from_learned_potential": {"lattice_angstrom": [[11.386, 0.0, 0.0], [0.0, 11.386, 0.0], [0.0, 0.0, 11.386]], "sites_fractional": [["O", 0.8574, 0.2981, 0.135], ["Al", 0.7951, 0.4643, 0.4385], ["O", 0.2476, 0.2667, 0.9174], ["O", 0.4558, 0.7417, 0.2596], ["Al", 0.9473, 0.9606, 0.3758], ["O", 0.1014, 0.4297, 0.72], ["Al", 0.9283, 0.9742, 0.8893], ["O", 0.8219, 0.318, 0.4915], ["O", 0.418, 0.7611, 0.5918], ["Al", 0.2357, 0.7003, 0.0692], ["O", 0.7054, 0.6576, 0.2451], ["O", 0.4747, 0.5329, 0.5486], ["N", 0.4039, 0.3141, 0.3597], ["O", 0.5878, 0.9522, 0.5712], ["O", 0.2245, 0.463, 0.5086], ["O", 0.2608, 0.9787, 0.6011], ["O", 0.167, 0.12, 0.7708], ["O", 0.9029, 0.1097, 0.3076], ["Al", 0.5676, 0.0901, 0.6541], ["Al", 0.4356, 0.053, 0.0353], ["O", 0.9909, 0.3793, 0.919], ["O", 0.7988, 0.9312, 0.4598], ["O", 0.8828, 0.2769, 0.7114], ["O", 0.8734, 0.733, 0.0647], ["O", 0.8423, 0.5061, 0.8047], ["Al", 0.7378, 0.2735, 0.6385], ["Zr", 0.196, 0.4959, 0.3297], ["O", 0.0649, 0.2408, 0.0748], ["Al", 0.3315, 0.6066, 0.5655], ["Al", 0.5381, 0.8554, 0.2014], ["O", 0.2792, 0.8446, 0.3935], ["Zr", 0.0273, 0.8514, 0.1484], ["O", 0.2209, 0.1066, 0.1467], ["Al", 0.7264, 0.6942, 0.0921], ["Zr", 0.5745, 0.2836, 0.3999], ["O", 0.536, 0.5268, 0.8237], ["O", 0.8117, 0.8137, 0.6548], ["Al", 0.2966, 0.0992, 0.6814], ["O", 0.9804, 0.8236, 0.4822], ["Zr", 0.1304, 0.6126, 0.7338], ["O", 0.4391, 0.9679, 0.1636], ["O", 0.8911, 0.8483, 0.2674], ["O", 0.7567, 0.0454, 0.1008], ["Zr", 0.6851, 0.4369, 0.8821], ["O", 0.5774, 0.0488, 0.9562], ["Zr", 0.8336, 0.6516, 0.676], ["O", 0.6585, 0.1216, 0.3653], ["Al", 0.6446, 0.1747, 0.8841], ["N", 0.5118, 0.5078, 0.207], ["Al", 0.4026, 0.2855, 0.933], ["Al", 0.3027, 0.7315, 0.2883], ["O", 0.6052, 0.2141, 0.5631], ["O", 0.3141, 0.565, 0.7214], ["O", 0.2912, 0.2353, 0.5885], ["N", 0.9637, 0.0617, 0.5307], ["Zr", 0.7551, 0.1626, 0.2166], ["Al", 0.311, 0.202, 0.4343], ["O", 0.993, 0.6015, 0.6075], ["O", 0.0816, 0.9568, 0.2887], ["O", 0.4322, 0.2069, 0.0623], ["O", 0.028, 0.4924, 0.111], ["O", 0.6911, 0.1403, 0.7404], ["Al", 0.955, 0.399, 0.7701], ["Zr", 0.4305, 0.3513, 0.1829], ["O", 0.8102, 0.6088, 0.4912], ["N", 0.6173, 0.2923, 0.2155], ["O", 0.0678, 0.2637, 0.578], ["Zr", 0.6836, 0.4618, 0.1925], ["O", 0.9823, 0.6816, 0.8171], ["O", 0.3737, 0.4272, 0.9978], ["Al", 0.908, 0.9163, 0.5945], ["Al", 0.6556, 0.983, 0.4288], ["Al", 0.6893, 0.9475, 0.0038], ["N", 0.1948, 0.711, 0.5889], ["O", 0.2266, 0.8254, 0.1742], ["O", 0.44, 0.1039, 0.7317], ["O", 0.3787, 0.0722, 0.3899], ["O", 0.6413, 0.6695, 0.674], ["O", 0.792, 0.9169, 0.9019], ["Al", 0.0636, 0.6928, 0.4978], ["Zr", 0.5156, 0.5983, 0.366], ["O", 0.9672, 0.9607, 0.7387], ["Al", 0.1479, 0.2317, 0.214], ["Zr", 0.0067, 0.1331, 0.6989], ["O", 0.085, 0.7182, 0.0465], ["O", 0.0801, 0.6159, 0.3647], ["O", 0.0361, 0.9576, 0.0057], ["Zr", 0.3698, 0.5726, 0.8906], ["O", 0.254, 0.606, 0.1945], ["N", 0.1798, 0.5604, 0.9198], ["O", 0.3132, 0.0243, 0.9474], ["O", 0.361, 0.715, 0.9816], ["O", 0.8446, 0.4679, 0.2927], ["O", 0.6311, 0.8195, 0.0746], ["O", 0.1717, 0.1723, 0.3619], ["Al", 0.1867, 0.3542, 0.6086], ["Al", 0.918, 0.2559, 0.9887], ["Al", 0.9498, 0.4024, 0.2051], ["Zr", 0.9808, 0.2124, 0.4366], ["O", 0.6434, 0.8924, 0.3064], ["O", 0.6766, 0.4151, 0.679], ["O", 0.761, 0.2729, 0.9324], ["O", 0.9604, 0.1327, 0.8927], ["N", 0.7266, 0.5408, 0.0257], ["O", 0.2369, 0.3628, 0.182], ["O", 0.3336, 0.6144, 0.398], ["Al", 0.2875, 0.8415, 0.5511], ["Al", 0.5699, 0.5301, 0.6684], ["O", 0.5464, 0.2963, 0.8767], ["O", 0.0509, 0.3429, 0.3047], ["Al", 0.5695, 0.7868, 0.5901], ["Zr", 0.1654, 0.1034, 0.9658], ["Zr", 0.167, 0.4055, 0.008], ["Zr", 0.9618, 0.6065, 0.978], ["Zr", 0.7769, 0.7577, 0.3775], ["Zr", 0.2665, 0.9922, 0.283], ["O", 0.6436, 0.4553, 0.4006], ["O", 0.6135, 0.7297, 0.4528]]}, "structure_after_r2scan": {"lattice_angstrom": [[11.305, -0.013, 0.047], [-0.013, 11.264, -0.069], [0.047, -0.069, 11.515]], "sites_fractional": [["O", 0.8547, 0.2967, 0.1344], ["Al", 0.7958, 0.464, 0.4378], ["O", 0.2487, 0.2663, 0.919], ["O", 0.4567, 0.7424, 0.262], ["Al", 0.947, 0.9606, 0.3747], ["O", 0.1036, 0.4299, 0.7221], ["Al", 0.9285, 0.971, 0.8838], ["O", 0.824, 0.3193, 0.4929], ["O", 0.4152, 0.7635, 0.5863], ["Al", 0.2367, 0.6989, 0.0739], ["O", 0.7066, 0.6569, 0.2457], ["O", 0.475, 0.5328, 0.5491], ["N", 0.3994, 0.3181, 0.3598], ["O", 0.5869, 0.9555, 0.5693], ["O", 0.2269, 0.4639, 0.5116], ["O", 0.2567, 0.9804, 0.6003], ["O", 0.1674, 0.1232, 0.77], ["O", 0.9021, 0.1099, 0.3087], ["Al", 0.5674, 0.0944, 0.6522], ["Al", 0.4356, 0.0506, 0.0338], ["O", 0.9915, 0.3771, 0.9196], ["O", 0.7976, 0.9306, 0.4588], ["O", 0.8833, 0.2795, 0.7106], ["O", 0.873, 0.7356, 0.0627], ["O", 0.8469, 0.5112, 0.8116], ["Al", 0.7389, 0.2782, 0.6375], ["Zr", 0.2003, 0.4912, 0.3327], ["O", 0.0637, 0.2374, 0.0739], ["Al", 0.3305, 0.6069, 0.5658], ["Al", 0.5387, 0.8563, 0.2013], ["O", 0.2739, 0.8454, 0.3933], ["Zr", 0.025, 0.8546, 0.1451], ["O", 0.2201, 0.1033, 0.1446], ["Al", 0.727, 0.6937, 0.0946], ["Zr", 0.5705, 0.285, 0.4013], ["O", 0.5358, 0.5262, 0.8238], ["O", 0.8135, 0.8126, 0.6527], ["Al", 0.2968, 0.101, 0.6802], ["O", 0.9777, 0.8184, 0.4782], ["Zr", 0.1306, 0.6164, 0.7349], ["O", 0.4403, 0.9694, 0.1626], ["O", 0.8911, 0.847, 0.2665], ["O", 0.7621, 0.0419, 0.0985], ["Zr", 0.6859, 0.4383, 0.8831], ["O", 0.5791, 0.0476, 0.9552], ["Zr", 0.8288, 0.6498, 0.6765], ["O", 0.6596, 0.124, 0.3684], ["Al", 0.6452, 0.1736, 0.8815], ["N", 0.5132, 0.5067, 0.2103], ["Al", 0.4034, 0.2868, 0.9353], ["Al", 0.3025, 0.7314, 0.2897], ["O", 0.6035, 0.221, 0.5642], ["O", 0.316, 0.5725, 0.7226], ["O", 0.2928, 0.2358, 0.5875], ["N", 0.9662, 0.0605, 0.5286], ["Zr", 0.7544, 0.1587, 0.2171], ["Al", 0.3103, 0.202, 0.4342], ["O", 0.9906, 0.5983, 0.6125], ["O", 0.0804, 0.9583, 0.2863], ["O", 0.4324, 0.2061, 0.0608], ["O", 0.0255, 0.4911, 0.1103], ["O", 0.6914, 0.1433, 0.7373], ["Al", 0.9567, 0.4003, 0.7738], ["Zr", 0.4308, 0.3499, 0.1841], ["O", 0.8112, 0.6088, 0.4916], ["N", 0.6146, 0.2894, 0.2171], ["O", 0.0691, 0.2639, 0.5759], ["Zr", 0.6855, 0.4597, 0.1931], ["O", 0.9871, 0.6886, 0.8215], ["O", 0.3745, 0.4294, 0.0005], ["Al", 0.9096, 0.9153, 0.5911], ["Al", 0.6541, 0.9832, 0.4275], ["Al", 0.6908, 0.9452, 0.0019], ["N", 0.1914, 0.7108, 0.5881], ["O", 0.2292, 0.8256, 0.1764], ["O", 0.4397, 0.1055, 0.7314], ["O", 0.3811, 0.0721, 0.3893], ["O", 0.6361, 0.6742, 0.6751], ["O", 0.7905, 0.9143, 0.8965], ["Al", 0.0593, 0.6861, 0.4997], ["Zr", 0.5167, 0.6002, 0.368], ["O", 0.9684, 0.9604, 0.7337], ["Al", 0.1465, 0.2282, 0.2125], ["Zr", 0.008, 0.1342, 0.6967], ["O", 0.0858, 0.7173, 0.0514], ["O", 0.0764, 0.6035, 0.37], ["O", 0.0364, 0.9551, 0.9989], ["Zr", 0.3688, 0.5741, 0.8921], ["O", 0.2529, 0.6043, 0.1981], ["N", 0.1795, 0.5591, 0.9215], ["O", 0.3135, 0.0202, 0.9465], ["O", 0.3631, 0.715, 0.9872], ["O", 0.845, 0.4663, 0.2938], ["O", 0.6312, 0.8187, 0.0753], ["O", 0.1729, 0.1709, 0.3598], ["Al", 0.1878, 0.3554, 0.6099], ["Al", 0.9162, 0.2538, 0.988], ["Al", 0.9497, 0.4007, 0.2049], ["Zr", 0.9808, 0.2135, 0.4364], ["O", 0.6442, 0.8945, 0.3041], ["O", 0.6829, 0.4241, 0.6789], ["O", 0.761, 0.2725, 0.9319], ["O", 0.959, 0.1312, 0.8898], ["N", 0.7263, 0.5389, 0.0278], ["O", 0.2359, 0.3604, 0.1828], ["O", 0.3338, 0.6145, 0.3986], ["Al", 0.2832, 0.8421, 0.5485], ["Al", 0.567, 0.5323, 0.6702], ["O", 0.5465, 0.2962, 0.8764], ["O", 0.0491, 0.3385, 0.3023], ["Al", 0.5673, 0.7896, 0.5892], ["Zr", 0.1652, 0.1015, 0.9637], ["Zr", 0.1668, 0.4052, 0.0105], ["Zr", 0.9626, 0.6062, 0.9765], ["Zr", 0.7806, 0.757, 0.3786], ["Zr", 0.2671, 0.9925, 0.2816], ["O", 0.6441, 0.4554, 0.4003], ["O", 0.6157, 0.7323, 0.454]]}, "run_times": ["r²SCAN and HSE06 on the channel's crystal in our DFT code (4 atoms): 11 s on 16 vCPUs (Intel Xeon).", "melt, quench and vibrations of the glass with PET-MAD, 6 runs (118 atoms): 1,166 to 4,016 s each on 4 vCPUs (AMD EPYC, Intel Xeon).", "r²SCAN relaxation of the glass in our DFT code, 6 runs (118 atoms): 136 to 766 s each on 16 vCPUs (AMD EPYC, Intel Xeon).", "levels of the glass in our DFT code, once with HSE06 and twice with dielectric-dependent PBE0, 6 runs (118 atoms): 195 to 764 s each on 16 vCPUs (AMD EPYC, Intel Xeon).", "melt and quench of the insulator on the channel with PET-MAD, 10 runs (295 atoms): 1,204 to 1,750 s each on 16 vCPUs (AMD EPYC, Intel Xeon).", "r²SCAN relaxation of the stack in our DFT code, 10 runs (385 atoms): 396 to 827 s each on 16 vCPUs (Intel Xeon)."]}